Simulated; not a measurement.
{"formula": "La11In6Ge4", "space_group": "I4/mmm", "property": "magnetic ground state among collinear orders", "method": {"name": "r²SCAN", "program": "dft", "known_error": "On metals with no moment on V to Ni or in an f shell in our tests, it told rightly whether a magnet has a net moment or is an antiferromagnet in 4 of 7, gave moments to 7 of 18 that have no magnetic order, and made weak magnets' moments several times too large. Its competing phases and elements may have used any of our builds. Put on one zero, their energies agreed within 0.13 meV per atom in nine of ten, but about one magnetic run in fifty ended in another state."}, "notes": ["The moments are spins alone, and a site's is that within a sphere whose radius is about 0.4 of its atom's shortest bond.", "A label such as La1 counts that element's sites, in the structure's order."], "caution": "Some of these results are doubtful; see the notes after them.", "structure": {"cell": {"a": 12.236, "c": 17.004}, "sites": [["La", "4e", 0, 0, 0.3397], ["La", "8h", 0.1671, 0.1671, 0], ["La", "16n", 0, 0.2517, 0.1892], ["La", "16n", 0, 0.3446, 0.4043], ["In", "8h", 0.3728, 0.3728, 0], ["In", "16m", 0.2077, 0.2077, 0.3298], ["Ge", "4d", 0, 0.5, 0.25], ["Ge", "4e", 0, 0, 0.1254], ["Ge", "8i", 0.344, 0, 0]], "relaxed_in": "r²SCAN", "starting_structure": "a calculated one from the Open Quantum Materials Database"}, "values": {"magnetic_order": "ferromagnetic", "kind_of_order_is_decided_in_this_method": false, "net_moment_μB_per_formula_unit": 0.88, "magnetisation_T": 0.016, "site_moments_μB": {"La1": 0.04, "La4": 0.03}, "spin_polarisation_at_fermi_level_percent": -24}, "ground_state": {"method": "r²SCAN", "program": "dft", "energy_above_hull_meV_per_atom": 9}, "notes_on_the_results": {"notes": ["The polarisation is averaged over about 0.1 eV, and is negative since it favours the minority spin.", "The magnetic order is undecided, since a rougher run with opposed spins, which are slight within the atomic spheres, ended near or below parallel spins and wasn't followed up. The values are for the lowest of the other states. DFT often gives a metal weak moments that the real one lacks, so this one's may not be real.", "No state is clearly lower than this one, of those found from nine collinear starts. One rougher run, whose opposed spins are slight within the atomic spheres, ended 0.1 meV per magnetic atom above parallel spins, and isn't counted among the other states. The atoms that count as magnetic here are 5/11 of the La."]}}